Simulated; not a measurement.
{"formula": "LiI", "space_group": "Fm-3m", "property": "relaxed structure and ground state", "method": {"name": "RPBE", "program": "dft", "in_general": "The crystal is relaxed with density functional theory in a plane-wave PAW code, using RPBE, a GGA functional, with spin. DFT starts from a learned potential's guess (PET-MAD or PET-OMat) where that lies near the starting structure, and from the starting structure too where the guess goes far. A few collinear magnetic orders are tried wherever a moment survives, and the relaxation keeps the starting symmetry unless such an order lowers it. All this is at 0 K, for perfectly ordered crystals, without zero-point energy, spin–orbit coupling, a Hubbard U or long-range dispersion forces.", "caveats": ["Spin–orbit coupling, which is left out, may narrow this gap. In our tests on 207 iodides, pooled over methods from PBE and r²SCAN to hybrids and G₀W₀, it took 0.2 eV off the gap in the median, and up to 0.5."]}, "structure": {"cell": {"a": 6.143}, "sites": [["Li", "4a", 0, 0, 0], ["I", "4b", 0.5, 0.5, 0.5]], "relaxed_in": "RPBE", "starting_structure": "a measured one from the Crystallography Open Database", "before_relaxation": {"space_group": "Fm-3m", "cell": {"a": 6}, "sites": [["Li", "4a", 0, 0, 0], ["I", "4b", 0.5, 0.5, 0.5]]}}, "values": {"volume_Å3_per_atom": 28.97, "density_g_per_cm3": 3.84, "formation_energy_eV_per_atom": -1.154, "band_gap_eV": 4.21, "least_direct_gap_eV": 4.21, "magnetic_order": "none"}, "measured": ["Measured at an unlisted temperature: a = 6.000 Å (Wyckoff, Crystal Structures, volume 1, 1963; COD 9008669). The relaxed volume is 7.3% larger."], "notes_on_the_results": {"notes": ["Relaxed LiI: space group Fm-3m, 2 atoms in the primitive cell, 28.97 Å³ per atom, 3.84 g/cm³", "Neighbours: Li has 6 I at 3.07 Å [LiI₆ octahedron]. I has 6 Li at 3.07 Å.", "Formation energy: −1.154 eV per atom, from bcc Li (space group Im-3m) and solid I₂ (space group Cmce).", "Magnetism: no moments survive from a start with parallel spins.", "Band gap (RPBE): 4.21 eV, direct, at Γ. The valence bands are as high at a point near k = (0.17, 0.17, 0), to within 0.01 eV. Spin–orbit coupling, which is left out, may narrow this gap. In our tests on 207 iodides, pooled over methods from PBE and r²SCAN to hybrids and G₀W₀, it took 0.2 eV off the gap in the median, and up to 0.5. Here k is in the reciprocal axes of the conventional cell."]}, "run_times": {"this_calculation": ["RPBE single point, 2 runs (2 atoms): 1 s (9×9×9 k-mesh) and 5 s (6×6×6 k-mesh, spin-polarised) on 4 vCPUs (Intel Xeon).", "RPBE relaxation (2 atoms, 6×6×6 k-mesh, 4 steps): 8 s on 4 vCPUs (Intel Xeon).", "RPBE single point with band energies, 2 runs (2 atoms, 6×6×6 k-mesh): 1 s (bands at 11 k-points) and 3 s (bands at 46 k-points) on 4 vCPUs (Intel Xeon).", "Together these used 72 vCPU-seconds."]}}